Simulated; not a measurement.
{"formula": "OsSi2", "space_group": "C2/m", "property": "Mössbauer parameters", "of": {"nucleus": "189Os"}, "method": {"name": "r²SCAN", "program": "dft", "known_error": "These runs use's own PAW data, which differ from the ground state's."}, "notes": ["The parameters are for atoms at rest. Velocities are for the γ ray of 36.2 keV. The coupling is eQVzz, for the ground level's tabulated quadrupole moment Q of +860 mb (Stone, IAEA, INDC(NDS)-0833, 2021).", "The isomer shift is against a source of ¹⁸⁹Ir, from the density at the nucleus by a straight line that is fitted to the measured shifts of 5 sites. So few sites, none of them in an alloy, make the known error itself unsure, and three of them are complex ions, which we calculated in salts of our own choice. We haven't compared this nucleus's calculated couplings with measured ones.", "Spin–orbit coupling is left out, which can move the gradients at and beside Os. In our tests it moved some heavy elements' by next to nothing, and Bi's in Bi₂Se₃ by over half.", "Where the asymmetry is near 1, the signs and Vzz's axis say little.", "The remaining notes are on the crystal's structure and ground state.", "A real form can lie above another if it is made at high pressure or temperature. DFT can also misrank two forms, as r²SCAN puts rutile above anatase, and hcp Co above bcc."], "caution": "The crystal's structure or ground state is in some doubt; see the notes after the results.", "values": {"sites": {"Os": {"isomer_shift_mm_per_s": 0.19, "quadrupole_coupling_mm_per_s": -19.91, "Vzz_1e21_V_per_m2": -28.0, "asymmetry": 0.93, "Vzz_axis": "towards a neighbouring Si"}}}, "structure": {"cell": {"a": 8.643, "b": 2.997, "c": 7.485, "beta": 118.93}, "sites": [["Os", "4i", 0.1552, 0, 0.2022], ["Si", "4i", 0.1421, 0, 0.5282], ["Si", "4i", 0.394, 0, 0.101]], "relaxed_in": "r²SCAN", "starting_structure": "a calculated one from the Materials Project"}, "ground_state": {"method": "r²SCAN", "program": "dft", "energy_above_hull_meV_per_atom": 72, "magnetic_order": "none"}, "notes_on_the_results": {"notes": ["By Löwdin's projections in the DFT code, Os's d orbitals hold 7.22 electrons, and dxy + dx²−y² − (dxz + dyz)/2 − dz² is −0.19, with z along the axis of Vzz. These counts move charge from anions to cations, so they compare only between sites with like neighbours, and to about 0.03 electron. A positive imbalance makes Vzz more positive, but uneven p orbitals, which aren't counted, often outweigh it.", "The remaining notes are on the crystal's structure and ground state.", "The crystal lies 72 meV per atom above another structure of this formula, one from the Materials Project in space group Cmce.", "The ground state's bands, in r²SCAN, touch or overlap only slightly, and that functional can close a real gap."]}, "run_times": {"this_property": ["r²SCAN single point with electric field gradients (6 atoms, 5,070 k-points): 99 s on 4 vCPUs (Intel Xeon).", "r²SCAN single point with electric field gradients on a coarser k-mesh as a check (6 atoms, 2,400 k-points): 54 s on 4 vCPUs (Intel Xeon).", "r²SCAN single point (6 atoms, 1,080 k-points): 18 s on 4 vCPUs (AMD EPYC).", "Together these used 11 vCPU-minutes."]}}